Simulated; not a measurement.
{"formula": "Mg6Pt5Au", "space_group": "Cmmm", "property": "Bader charges", "method": {"name": "r²SCAN, with Bader's analysis of the density", "program": "our DFT code", "known_error": "In our tests on over 100 crystals, our DFT code's and VASP's mean charges of an element differed by 0.01 e in the median, and by about 0.3 e at most, in perchlorates, where our DFT code's match a calculation with all the electrons."}, "notes": ["Sites are numbered by element in the order of the structure's list, and are given only where an element's atoms differ by 0.05 e or more.", "A Bader charge is not an oxidation state: in a salt it's usually smaller, and in an alloy it also counts how the atoms share the space.", "Our own script averages the atoms' charges, and gives any maximum of the density on a bond between two like atoms of a non-metal or metalloid to those atoms.", "Electrons between the atoms, as in an electride, count as an atom's unless the density has a maximum there.", "The values leave out spin–orbit coupling."], "structure": {"cell": {"a": 4.195, "b": 12.58, "c": 7.155}, "sites": [["Mg", "4k", 0, 0, 0.2423], ["Mg", "8n", 0, 0.3313, 0.2452], ["Pt", "2b", 0.5, 0, 0], ["Pt", "4i", 0, 0.1663, 0], ["Pt", "4j", 0, 0.167, 0.5], ["Au", "2c", 0.5, 0, 0.5]], "relaxed_in": "r²SCAN", "starting_structure": "a calculated one from the Alexandria database"}, "values": {"mean_charges_e": {"Mg": 1.62, "Pt": -1.67, "Au": -1.36}, "charges_of_unlike_sites_e": {"Pt1": -1.72, "Pt2": -1.7, "Pt3": -1.62}, "mean_basin_volumes_Å3": {"Mg": 5.2, "Pt": 26.4, "Au": 25.8}}, "ground_state": {"method": "r²SCAN", "program": "our DFT code", "energy_above_hull_meV_per_atom": 10, "magnetic_order": "none"}, "notes_on_the_results": {"notes": ["The remaining notes are on the crystal's structure and ground state.", "The crystal's relaxation began in space group P2/m with 12 atoms in the primitive cell, and ended within 0.03 Å of the higher symmetry of space group Cmmm."]}, "run_times": {"this_property": ["Our DFT code, r²SCAN single point with Bader charges (12 atoms, 480 k-points): 13 s on 16 vCPUs (AMD EPYC)."]}}